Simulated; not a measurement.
{"formula": "CsGeI3", "space_group": "R3m", "property": "an insulator's quasiparticle gap, as photoemission measures it", "method": {"name": "a repeat of G₀W₀, starting from the crystal as relaxed in r²SCAN+rVV10", "program": "VASP 6.6.1", "settings": {"start": "r²SCAN"}, "as_run": ["G₀W₀ was repeated only on a coarser k-mesh and with the smaller bases, with no estimate of the repeat's own error. The corrections for finer meshes and for the largest basis are our DFT code's in both results, and are unchecked."], "by_quantity": ["band gap, least direct gap: G₀W₀ from r²SCAN"], "the_first_calculation_in_general": "One step of many-body perturbation theory corrects a starting functional's band edges for screened exchange and correlation. Excitons, phonons and spin–orbit coupling, which usually lower absorption edges, are left out. Started from r²SCAN it averaged 0.1 eV above 24 simple solids' measured gaps, and started from HSE06 0.3, scattering by 0.2. From r²SCAN, shallow filled d levels left gaps too narrow, by 1.4 eV in CuCl and 0.5 in ZnO, probably partly because our basis is incomplete. Our DFT code calculates the quasiparticle levels. Our own scripts extrapolate them in plane waves and k-points, interpolate the corrections onto the crystal's denser bands, and for heavy atoms may estimate spin–orbit coupling from its effect in r²SCAN."}, "notes": ["VASP repeated G₀W₀ from r²SCAN on the ground state's structure, with its own PAW files, on 2 k-points. VASP also repeated the runs that extrapolate the basis, up to a cutoff of 165 eV in the screening, on a coarse mesh. The corrections for finer meshes and higher cutoffs are our DFT code's."], "caution": "Some of these results are doubtful; see the notes after them.", "values": {"band_gap_by_G₀W₀_from_r²SCAN_in_eV": 1.44, "least_direct_gap_by_G₀W₀_from_r²SCAN_in_eV": 1.44, "excess_of_the_least_direct_gap_over_the_band_gap_by_G₀W₀_from_r²SCAN_in_eV": 0}, "structure": {"cell": {"a": 8.322, "c": 10.51}, "sites": [["Cs", "3a", 0, 0, 0], ["Ge", "3a", 0, 0, 0.4682], ["I", "9b", 0.1657, 0.8343, 0.3367]], "relaxed_in": "r²SCAN+rVV10", "starting_structure": "a measured one from the Crystallography Open Database"}, "notes_on_the_results": {"notes": ["Band gap by G₀W₀: 1.44 eV with VASP's runs in place of those of our DFT code, against 1.43 from our DFT code alone.", "G₀W₀ was repeated only on a coarser k-mesh and with the smaller bases, with no estimate of the repeat's own error. The corrections for finer meshes and for the largest basis are our DFT code's in both results, and are unchecked."]}, "run_times": {"this_calculation": ["VASP, G₀W₀@r²SCAN quasiparticle energies with their ground state, 3 runs (5 atoms, 2 k-points): from 1.7 min (560 bands, 105 eV screening cutoff) to 2.6 min (1,056 bands, 165 eV screening cutoff) on 16 vCPUs, summing to 6.7 min."]}}